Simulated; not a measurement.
{"formula": "Pa2PI2", "space_group": "P-3m1", "property": "relaxed structure and formation energy", "method": {"name": "r²SCAN+rVV10", "program": "dft", "known_error": "On compounds of Pa to Cm in our tests, with or without rVV10, it missed over 50 measured formation enthalpies by 0.07 to 0.08 eV per atom and 147 volumes by 2.2% on average. Its competing phases and elements may have used any of our builds. Put on one zero, their energies agreed within 0.13 meV per atom in nine of ten, but about one magnetic run in fifty ended in another state."}, "notes": ["The hull is built from a list of measured and predicted phases of these elements, in the same method. Most of those were relaxed by a learned potential and then loosely by DFT, which in a few left the potential's cell as it was.", "In our tests the cohesive energies of Th to Cm missed by up to 1 eV per atom.", "The states at the Fermi level are averaged over about 0.1 eV.", "Few compounds of Pa have been made, so a missing competing phase is likelier than usual.", "A partly filled 5f shell has several states in r²SCAN, and a calculation can end in one that is up to 0.1 eV per atom above the lowest, with another gap and another ranking of the magnetic orders. In our tests, r²SCAN's volumes for metals with moments on uranium, plutonium or americium ran from 6% too small to 15% too large.", "Protactinium has no stable isotope, so this crystal is radioactive.", "Without a U, r²SCAN+rVV10 can turn an insulating oxide or halide with moments into a metal."], "caution": "Some of these results are doubtful; see the notes after them.", "values": {"formation_energy_eV_per_atom": -1.17, "energy_above_hull_meV_per_atom": 5, "cohesive_energy_eV_per_atom": 5.21, "band_gap_eV": 0.0, "states_at_fermi_level_per_eV_per_atom": 0.58, "unenhanced_sommerfeld_coefficient_mJ_per_K2_per_mol_of_atoms": 1.37, "density_g_per_cm3": 8.19, "volume_Å3_per_atom": 30.28, "magnetic_order": "ferromagnetic", "kind_of_order_is_decided_in_this_method": false, "net_moment_μB_per_formula_unit": 1.09, "dimensions_of_bonding": 2, "is_polar": false, "nearest_neighbours_Å": {"Pa–P": 2.73, "Pa–I": 3.18}, "neighbours": {"Pa": "3 P at 2.73 Å, 3 I at 3.18 Å and 3 Pa at 3.63 Å [PaP₃I₃ octahedron, angles 80 to 97°]", "P": "6 Pa at 2.73 Å", "I": "3 Pa at 3.18 Å"}, "lowest_mixture_of_other_formulas": [{"formula": "PaI3", "space_group": "Cmcm", "share_of_atoms": 0.533, "formation_energy_eV_per_atom": -1.118, "structure_is_by_analogy": true}, {"formula": "PaP", "space_group": "Fm-3m", "share_of_atoms": 0.4, "formation_energy_eV_per_atom": -1.448, "structure_is_by_analogy": true}, {"formula": "Pa", "share_of_atoms": 0.067}], "energy_above_that_mixture_meV_per_atom": 5}, "structure": {"cell": {"a": 4.077, "c": 10.517}, "sites": [["Pa", "2d", "1/3", "2/3", 0.1313], ["P", "1a", 0, 0, 0], ["I", "2d", "1/3", "2/3", 0.6648]], "relaxed_in": "r²SCAN+rVV10", "before_relaxation": {"source": "a calculated one from the Open Quantum Materials Database", "space_group": "P-3m1", "cell": {"a": 4.095, "c": 11.175}, "sites": [["Pa", "2d", "1/3", "2/3", 0.1237], ["P", "1a", 0, 0, 0], ["I", "2d", "1/3", "2/3", 0.6846]]}}, "notes_on_the_results": {"notes": ["DFT reaches this structure both by itself and after a learned potential has taken the relaxation's first steps. No distortion of lower symmetry was looked for, except any that an order of spins or orbitals brings, so the crystal may be unstable against one.", "Another state ties with parallel spins, which are shown by convention.", "Through its 3 P and 3 I, Pa shares edges with 9 Pa, and corners with 3 Pa (Pa–P–Pa 180°).", "The strongest bonds, judged by their lengths, form layers, and the shortest contact between those is I–I at 4.19 Å.", "The formation energy is relative to tetragonal Pa, black P (measured enthalpies usually start from red P or else from white P, which lies higher) and solid I₂.", "Another structure of this formula, one from Alexandria in space group R-3m, lies 1 meV per atom below the crystal, which counts as a tie, and has nearly the same volume.", "The moments on protactinium are the spins alone, without the orbital moment, which opposes the spin and is usually as large or larger. The real moments on protactinium, and their order, may be quite different, and in many such metals they vanish.", "The magnetic order is undecided, since the lowest states are too close to rank with confidence. DFT often gives a metal weak moments that the real one lacks, so this one's may not be real.", "Spin–orbit coupling, which is left out, splits the 5f bands of protactinium, and DFT can miss strong correlation in them, so the real states at the Fermi level may be quite different.", "Its bands and formation energy have no values with spin–orbit coupling, since the further runs for that didn't find the crystal's magnetic state again. Those runs have no gap, with the coupling or without it."]}, "run_times": {"relaxation_and_ground_state": ["The learned potential PET-MAD, first guess at the structure, which DFT may not use (5 atoms): 17 s on 4 vCPUs (Intel Xeon).", "r²SCAN+rVV10 single point, 5 runs (5 atoms): from 13 s (72 k-points, spin-polarised) to 26 s (288 k-points, spin-polarised, light settings) on 4 vCPUs (Intel Xeon), summing to 86 s.", "r²SCAN+rVV10 single point, 7 runs (spin-polarised, light settings): from 9 s to 22 s (both of those: 10 atoms, 144 k-points) on 16 vCPUs, summing to 1.7 min.", "r²SCAN+rVV10 relaxation, 5 runs (spin-polarised): from 8 s (5 atoms, 144 k-points, 2 steps) to 32 s (5 atoms, 576 k-points, 4 steps) on 16 vCPUs (Intel Xeon), summing to 93 s.", "r²SCAN+rVV10 single point (5 atoms, 243 k-points, spin-polarised, light settings): 79 s on 4 vCPUs (Intel Xeon).", "r²SCAN+rVV10 single point with band energies (5 atoms, 576 k-points, bands at 206 k-points, spin-polarised): 7 s on 16 vCPUs (AMD EPYC).", "r²SCAN+rVV10 single point with density of states (5 atoms, 144 k-points, 1,152-point k-mesh for the density of states, spin-polarised): 45 s on 16 vCPUs (Intel Xeon).", "r²SCAN+rVV10+SOC single point with density of states (5 atoms, 144 k-points, 1,152-point k-mesh for the density of states): 10 s on 16 vCPUs (AMD EPYC).", "Together these used 81 vCPU-minutes."]}}